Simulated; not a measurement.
{"material": "amorphous SiO₂/largely crystalline HfO₂ with an oxide layer of 75% Zr and 25% Lu", "family": "dipole layers between amorphous silica and largely crystalline hafnia", "design": {"dopant": "Zr", "codopant": "Lu", "share": 25}, "added_cations_1e14_per_cm2": {"Lu": 1.81, "Zr": 5.44}, "method": "Learned potentials made this structure. NEP89 quenched the two films, and PET-MAD relaxed them, and then, with every mass set to 25 u, melted the middle of the stack at 5000 K, held it at 3200 K for 4.5 ps, cooled it to 1400 K in 9 ps and then to 100 K, and relaxed it. r²SCAN at 500 eV (PAW, Γ point, dipole correction) then relaxed it for up to 12 steps, towards 0.12 eV/Å. Atoms tagged 0 stayed where the potentials put them, and those tagged 2 moved as one body. The undoped stacks' and crystalline oxides' values were calculated beforehand in the DFT code, with the same PAW files. A threshold shift is the vacuum step of a blank, which is the same stack with a layer of HfO₂, less this stack's.", "check_against_measurements": "This method missed its check: for six elements, differences between mean shifts were 0.32 V off, where 0.25 was allowed and predicting no change gives 0.44. That supports a large change's direction, and not its size. The other quantities are unchecked. No measured shift was compared for Lu. No measured shift was compared for Zr.", "limits": "There is no silicon channel, gate metal or fixed charge, and the layer was put at the interface by hand. The potentials have no explicit long-range electrostatics. PET-MAD's energies favour large dipoles more than r²SCAN's do, so it probably exaggerates differences between layers. The slab's free faces can set its gap. The melt's height is fixed by an assumed volume for each oxide, which the added thickness mostly repeats.", "note": "This is one small glass. Its step scatters from glass to glass by 0.6 to 1.2 V, depending on the layer, so only the mean of many is a prediction. A state's shares are as the DFT code divides it among the atoms, and another division would give other shares.", "zero_of_the_shifts": "The blank only adds HfO₂ to HfO₂, which should shift nothing, yet its vacuum step lies 0.26 ± 0.05 V from that of the stack with no layer, for an unknown cause. So the zero of these shifts is unsure by about that much, and those from the blank were mostly more negative than the measured ones. This layer's mean shift is negative from the blank and positive from the stack with no layer, so the calculation doesn't show which way it moves a threshold.", "threshold_shift_of_all_cells_V": {"mean": -0.093, "standard_error": 0.061, "cells": 127, "mean_from_the_stack_with_no_layer": 0.165}, "r2SCAN": {"vacuum_step_hafnia_less_silica_eV": -2.22, "slab_gap_eV": 3.864, "highest_filled_state_shares": {"O": 0.94, "Si": 0.0, "Hf": 0.03, "Lu": 0.0, "Zr": 0.03}, "lowest_empty_state_shares": {"O": 0.4, "Si": 0.0, "Hf": 0.6, "Lu": 0.0, "Zr": 0.0}, "threshold_shift_V": 0.954, "largest_force_left_eV_per_angstrom": 0.088, "dopants": {"Lu": {"effective_coordination_number": 4.82, "oxygen_bond_angstrom": 2.172, "share_of_its_oxygens_on_Si": 0.4, "share_of_its_oxygens_on_Hf": 0.6}, "Zr": {"effective_coordination_number": 5.39, "oxygen_bond_angstrom": 2.094, "share_of_its_oxygens_on_Si": 0.48, "share_of_its_oxygens_on_Hf": 0.44}}, "Si_O_Si_bridges": 42, "oxygens_on_one_Si": 13, "O_O_bonds": 0}, "structure_from_the_learned_potentials": {"cell_angstrom": [10.5, 10.5, 29.0], "elements": "O O Si O O O O O O Si Si O Si Si Si O O O Si O O O Si O O O Si Si O O Si O O O Si O Si O O Si O O O O O Si O Si O Si Si O O Si Si Si O O O O O Si O O O O Si Si O O O O Hf O O Hf Hf O O Hf O O O Hf O O O O O O O O O Hf O O O Hf Hf O O Hf O Hf O O Hf O Hf O Hf O O O Hf O Hf Hf O O O O O Hf Hf O Hf Hf Hf Hf O O O O O O Hf O O O O Hf O O Lu O O O O O Zr O O Lu O O O Zr O O Zr Zr Zr O Zr O O", "tags": "01111011100000101111101111100001011011100010001001100011011011101101010121122121111122211211222211222111122221212111122222112112111111221122222211111111111111111111111", "positions_angstrom": [[4.499, 5.243, 8.055], [2.514, 9.884, 12.097], [4.943, 2.104, 12.76], [6.249, 6.93, 12.524], [9.682, 2.9, 12.384], [5.368, 9.921, 7.885], [3.798, 4.699, 14.389], [2.086, 10.159, 16.347], [8.803, 6.379, 13.553], [0.792, 3.009, 8.706], [7.914, 2.068, 6.431], [8.447, 5.785, 8.564], [2.76, 0.124, 5.691], [0.438, 2.083, 5.921], [7.964, 7.464, 12.592], [2.792, 8.955, 5.277], [1.582, 7.686, 11.038], [9.496, 8.356, 12.228], [9.664, 9.881, 11.604], [10.092, 0.332, 12.822], [8.171, 10.34, 11.123], [0.823, 3.657, 5.536], [1.898, 9.245, 10.697], [6.148, 0.947, 9.889], [6.026, 0.876, 12.515], [8.24, 4.33, 10.87], [2.979, 8.88, 13.273], [3.788, 9.513, 8.078], [1.086, 4.467, 7.987], [6.609, 2.054, 5.426], [2.963, 7.455, 6.108], [2.086, 3.367, 12.278], [4.731, 3.863, 5.801], [4.229, 2.329, 11.322], [4.689, 5.51, 9.628], [4.02, 1.155, 5.272], [2.95, 3.268, 10.926], [1.362, 7.581, 16.82], [4.645, 7.056, 10.158], [8.201, 5.135, 7.108], [9.337, 1.757, 5.678], [6.716, 5.608, 6.538], [4.036, 9.476, 14.347], [8.079, 3.522, 7.135], [2.84, 0.066, 7.31], [6.01, 0.874, 8.301], [3.599, 4.7, 10.477], [5.057, 2.26, 5.959], [9.622, 5.495, 6.337], [9.734, 3.822, 11.08], [6.561, 0.081, 11.19], [3.342, 8.028, 7.585], [1.396, 0.926, 5.231], [5.08, 5.308, 6.526], [5.197, 7.709, 11.516], [5.338, 4.258, 14.603], [7.493, 1.018, 7.622], [1.193, 5.45, 13.801], [3.83, 1.862, 13.941], [1.676, 6.366, 6.125], [2.106, 2.703, 9.653], [7.745, 5.618, 10.056], [10.055, 2.976, 9.721], [4.261, 6.503, 5.728], [3.067, 9.548, 9.591], [8.03, 6.959, 10.934], [0.707, 5.04, 6.474], [9.664, 1.754, 13.498], [0.707, 1.94, 7.503], [6.221, 5.142, 9.876], [5.08, 1.998, 7.571], [5.796, 9.155, 11.138], [9.131, 4.703, 22.23], [5.745, 10.422, 19.983], [7.66, 8.003, 18.861], [3.879, 2.116, 23.336], [7.379, 2.117, 23.338], [7.655, 10.284, 17.977], [5.628, 6.065, 23.711], [1.926, 8.904, 18.155], [2.066, 10.121, 20.089], [5.303, 7.278, 19.048], [10.492, 7.952, 19.072], [9.213, 8.823, 17.792], [0.375, 8.84, 21.954], [9.132, 3.261, 23.76], [3.879, 8.839, 21.951], [9.483, 10.01, 16.009], [8.992, 4.217, 16.237], [3.883, 6.117, 21.752], [7.239, 5.136, 17.89], [2.156, 2.081, 19.34], [7.373, 8.838, 21.953], [9.124, 9.952, 22.238], [7.377, 6.119, 21.752], [9.124, 0.817, 23.71], [3.901, 9.672, 18.212], [0.559, 6.173, 19.663], [5.627, 9.955, 22.241], [7.384, 3.589, 21.944], [2.128, 3.258, 23.754], [0.358, 1.115, 19.651], [7.268, 2.572, 18.41], [5.61, 3.622, 17.899], [9.026, 5.247, 19.939], [0.379, 6.119, 21.751], [5.632, 4.705, 22.229], [5.628, 0.82, 23.717], [0.376, 7.362, 23.341], [9.174, 10.266, 20.147], [3.878, 7.363, 23.34], [0.084, 2.284, 17.676], [9.123, 8.507, 23.765], [5.636, 4.813, 20.063], [9.036, 3.784, 18.228], [2.142, 4.884, 20.176], [7.146, 6.248, 19.567], [0.377, 2.116, 23.334], [2.127, 6.063, 23.707], [3.881, 3.587, 21.942], [2.127, 0.816, 23.707], [0.375, 0.868, 21.751], [5.773, 10.413, 16.289], [7.618, 0.957, 19.631], [7.374, 7.363, 23.342], [0.325, 10.257, 18.133], [1.992, 3.548, 17.775], [2.127, 9.95, 22.235], [5.947, 9.056, 17.921], [3.866, 5.967, 19.623], [2.402, 7.282, 19.338], [9.256, 2.341, 19.841], [4.004, 7.734, 12.635], [6.567, 8.008, 16.254], [3.885, 0.868, 21.753], [2.127, 8.506, 23.763], [3.796, 0.72, 19.589], [5.8, 3.396, 13.298], [7.375, 0.869, 21.754], [0.379, 3.588, 21.94], [5.624, 8.51, 23.769], [2.131, 4.702, 22.229], [9.128, 6.065, 23.709], [5.63, 3.263, 23.755], [3.906, 0.683, 15.793], [1.751, 4.66, 16.087], [0.389, 4.748, 18.288], [9.152, 7.222, 16.608], [0.443, 2.068, 14.501], [0.382, 9.904, 10.504], [0.467, 6.683, 12.399], [2.375, 2.265, 16.228], [1.732, 7.998, 13.841], [7.576, 10.29, 15.114], [6.261, 5.611, 14.846], [3.777, 4.641, 18.072], [3.985, 7.105, 15.738], [2.14, 6.523, 15.398], [0.146, 5.146, 11.218], [7.364, 8.668, 13.672], [0.519, 0.85, 16.242], [2.12, 3.5, 14.293], [8.254, 5.868, 15.6], [8.332, 1.557, 14.34], [5.467, 7.649, 14.617], [5.524, 3.371, 15.961], [4.572, 1.963, 18.261]]}, "structure_after_r2SCAN": {"cell_angstrom": [10.5, 10.5, 29.0], "elements": "O O Si O O O O O O Si Si O Si Si Si O O O Si O O O Si O O O Si Si O O Si O O O Si O Si O O Si O O O O O Si O Si O Si Si O O Si Si Si O O O O O Si O O O O Si Si O O O O Hf O O Hf Hf O O Hf O O O Hf O O O O O O O O O Hf O O O Hf Hf O O Hf O Hf O O Hf O Hf O Hf O O O Hf O Hf Hf O O O O O Hf Hf O Hf Hf Hf Hf O O O O O O Hf O O O O Hf O O Lu O O O O O Zr O O Lu O O O Zr O O Zr Zr Zr O Zr O O", "tags": "01111011100000101111101111100001011011100010001001100011011011101101010121122121111122211211222211222111122221212111122222112112111111221122222211111111111111111111111", "positions_angstrom": [[4.499, 5.243, 8.055], [2.566, 9.937, 12.071], [5.2, 2.249, 12.535], [6.421, 7.124, 12.53], [9.833, 3.012, 12.427], [5.368, 9.921, 7.885], [4.1, 4.813, 14.252], [2.626, 10.061, 16.118], [9.064, 6.463, 13.418], [0.792, 3.009, 8.706], [7.914, 2.068, 6.431], [8.447, 5.785, 8.564], [2.76, 0.124, 5.691], [0.438, 2.083, 5.921], [8.177, 7.54, 12.478], [2.792, 8.955, 5.277], [1.671, 7.75, 10.977], [9.669, 8.395, 12.026], [9.77, 9.938, 11.474], [10.084, 0.375, 12.746], [8.294, 10.361, 10.941], [0.823, 3.657, 5.536], [1.975, 9.309, 10.661], [6.203, 1.004, 9.864], [6.283, 1.015, 12.417], [8.333, 4.388, 10.925], [3.163, 8.884, 13.137], [3.788, 9.513, 8.078], [1.086, 4.467, 7.987], [6.609, 2.054, 5.426], [2.963, 7.455, 6.108], [2.222, 3.316, 12.161], [4.731, 3.863, 5.801], [4.396, 2.413, 11.141], [4.775, 5.533, 9.606], [4.02, 1.155, 5.272], [3.061, 3.301, 10.797], [1.85, 7.352, 16.709], [4.885, 7.099, 10.065], [8.201, 5.135, 7.108], [9.337, 1.757, 5.678], [6.716, 5.608, 6.538], [4.321, 9.547, 14.052], [8.079, 3.522, 7.135], [2.84, 0.066, 7.31], [6.01, 0.874, 8.301], [3.636, 4.792, 10.457], [5.057, 2.26, 5.959], [9.622, 5.495, 6.337], [9.833, 3.885, 11.086], [6.706, 0.136, 11.113], [3.342, 8.028, 7.585], [1.396, 0.926, 5.231], [5.08, 5.308, 6.526], [5.354, 7.77, 11.446], [5.666, 4.396, 14.354], [7.493, 1.018, 7.622], [1.528, 5.44, 13.643], [4.141, 1.984, 13.762], [1.676, 6.366, 6.125], [2.172, 2.726, 9.57], [7.782, 5.611, 10.052], [10.096, 2.966, 9.763], [4.261, 6.503, 5.728], [3.167, 9.59, 9.599], [8.077, 6.991, 10.858], [0.707, 5.04, 6.474], [9.905, 1.824, 13.475], [0.707, 1.94, 7.503], [6.276, 5.057, 9.886], [5.08, 1.998, 7.571], [5.893, 9.247, 11.12], [9.644, 4.596, 21.894], [6.258, 10.324, 19.682], [8.149, 7.97, 18.72], [4.392, 2.01, 22.999], [7.892, 2.011, 23.001], [8.074, 10.209, 17.552], [6.141, 5.959, 23.374], [2.447, 8.784, 17.887], [2.582, 10.026, 19.783], [5.812, 7.15, 18.784], [11.005, 7.907, 18.883], [9.713, 8.74, 17.602], [0.888, 8.733, 21.618], [9.645, 3.154, 23.423], [4.392, 8.732, 21.614], [10.048, 9.841, 15.764], [9.421, 4.217, 15.969], [4.396, 6.011, 21.415], [7.661, 5.053, 17.576], [2.672, 1.968, 19.039], [7.886, 8.731, 21.616], [9.637, 9.845, 21.901], [7.89, 6.012, 21.415], [9.638, 0.711, 23.373], [4.422, 9.524, 17.981], [1.073, 6.102, 19.33], [6.14, 9.849, 21.904], [7.897, 3.482, 21.607], [2.641, 3.152, 23.417], [0.851, 1.036, 19.336], [7.751, 2.476, 18.085], [6.093, 3.523, 17.55], [9.505, 5.145, 19.619], [0.892, 6.013, 21.414], [6.145, 4.599, 21.892], [6.141, 0.714, 23.38], [0.889, 7.256, 23.004], [9.653, 10.152, 19.77], [4.391, 7.257, 23.004], [0.533, 2.175, 17.413], [9.636, 8.4, 23.428], [6.141, 4.697, 19.749], [9.518, 3.688, 17.889], [2.65, 4.75, 19.832], [7.663, 6.143, 19.264], [0.89, 2.009, 22.997], [2.64, 5.957, 23.37], [4.394, 3.481, 21.605], [2.64, 0.71, 23.37], [0.888, 0.762, 21.414], [6.103, 9.876, 15.82], [8.107, 0.858, 19.284], [7.887, 7.256, 23.005], [0.855, 10.159, 17.854], [2.456, 3.476, 17.534], [2.64, 9.844, 21.898], [6.43, 8.844, 17.703], [4.365, 5.845, 19.305], [2.923, 7.189, 19.134], [9.722, 2.222, 19.562], [4.078, 7.71, 12.443], [7.15, 7.693, 16.178], [4.398, 0.762, 21.416], [2.64, 8.4, 23.426], [4.305, 0.61, 19.254], [6.028, 3.584, 12.986], [7.888, 0.762, 21.417], [0.892, 3.482, 21.603], [6.137, 8.403, 23.432], [2.644, 4.596, 21.892], [9.641, 5.959, 23.372], [6.143, 3.156, 23.418], [4.377, 0.671, 15.54], [2.145, 4.583, 15.89], [0.85, 4.627, 18.036], [9.663, 7.096, 16.519], [0.808, 2.0, 14.326], [0.505, 10.027, 10.414], [0.652, 6.689, 12.351], [2.795, 2.168, 16.004], [1.978, 8.01, 13.828], [8.123, 10.285, 15.054], [6.584, 5.699, 14.664], [4.277, 4.515, 17.762], [4.393, 7.245, 15.66], [2.623, 6.43, 15.164], [0.273, 5.19, 11.145], [7.719, 8.781, 13.572], [1.03, 0.725, 15.994], [2.454, 3.442, 14.127], [8.552, 5.9, 15.485], [8.682, 1.678, 14.484], [5.835, 7.949, 14.591], [5.93, 3.372, 15.623], [5.099, 1.78, 17.834]]}, "run_times": ["melt and quench of 2 cells with the learned potential PET-MAD, 64 runs (167 atoms): 2,313 to 8,141 s each on 4 vCPUs (AMD EPYC, Intel Xeon).", "r²SCAN relaxation, 128 runs (167 atoms): 123 to 738 s each on 16 vCPUs (AMD EPYC, Intel Xeon).", "HSE06 single point, 4 runs (167 atoms): 659 to 696 s each on 16 vCPUs (AMD EPYC)."]}